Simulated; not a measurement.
{"formula": "In7GaSn4", "space_group": "C2/m", "property": "plasma frequency and Fermi velocity", "method": {"name": "r²SCAN", "program": "The DFT code and BoltzTraP2 26.3.1", "known_error": "In our tests on 28 metals, its plasma frequencies missed the measured ones by 13% in the median and were mostly too high, most of all in the magnets Fe and FeSn, at 1.7 and 2.6 times the measured."}, "notes": ["BoltzTraP2 interpolated the bands from 10885 irreducible k-points. The sums over the Fermi surface are at 300 K, without spin–orbit coupling. The plasma frequency is Drude's, unscreened. All electrons are taken to have one mean free path λ, which isn't calculated. Correlations that make electrons heavier are left out.", "The remaining notes are on the crystal's structure and ground state.", "r²SCAN puts grey tin, the reference for Sn, about 0.1 eV per atom too far below white tin, the metal (against the real difference in Mehl et al., arXiv:2010.07168). So a metal's formation energy can be about 0.1 eV too high for each Sn atom, as our fit to measured intermetallics also finds, with a wide scatter. That changes its energy above the hull only where elemental Sn is a competing phase."], "values": {"plasma_frequency_eV": 6.1, "rms_fermi_velocity_1e5_m_per_s": 9.02, "resistivity_times_mean_free_path_1e-16_ohm_m2": 12.8, "lowest_plasma_frequency_eV": 5.43, "highest_plasma_frequency_eV": 6.76, "resistivity_times_mean_free_path_along_best_axis_1e-16_ohm_m2": 10.9, "resistivity_times_mean_free_path_along_worst_axis_1e-16_ohm_m2": 15.4}, "structure": {"cell": {"a": 14.052, "b": 5.562, "c": 10.069, "beta": 122.63}, "sites": [["In", "2a", 0, 0, 0], ["In", "4i", 0.1535, 0, 0.5403], ["In", "4i", 0.324, 0, 0.0706], ["In", "4i", 0.4101, 0, 0.6663], ["Ga", "2b", 0, 0.5, 0], ["Sn", "4i", 0.0797, 0, 0.7663], ["Sn", "4i", 0.2449, 0, 0.3035]], "relaxed_in": "r²SCAN", "starting_structure": "a calculated one from the Alexandria database"}, "ground_state": {"method": "r²SCAN", "program": "dft", "energy_above_hull_meV_per_atom": 108, "magnetic_order": "none"}, "notes_on_the_results": {"notes": ["The plasma frequency is 6.76 eV along b, 6.03 at 13° from a and 5.43 at 13° from the normal to the ab plane, with a root mean square of 6.10. On their own k-mesh, these sums have 0.48 states per eV and atom at the Fermi level.", "The resistivity times λ is 10.9 × 10⁻¹⁶ Ω m² along b, 12.9 at 13° from the normal to the bc plane and 15.4 at 13° from c, with a harmonic mean of 12.8."]}, "run_times": {"this_property": ["r²SCAN single point with band energies, 17 runs (12 atoms, 160 k-points): from 12 s (bands at 69 k-points) to 2.2 min (bands at 1,815 k-points) on 16 vCPUs, summing to 19 min.", "BoltzTraP2, band interpolation and Boltzmann transport, 4 runs (12 atoms): from 7 s (7 bands, 69 irreducible k-points) to 22 s (8 bands, 1,224 irreducible k-points) on 4 vCPUs (AMD EPYC), summing to 53 s.", "BoltzTraP2, band interpolation and Boltzmann transport, 2 runs (12 atoms, 8 bands): 43 s (3,737 irreducible k-points) and 8.1 min (10,885 irreducible k-points) on 32 vCPUs.", "Together these used 9.8 vCPU-hours."]}}